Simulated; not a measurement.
{"material": "amorphous Co₅₃Fe₂₇Hf₁₄Si₆", "nominal_atomic_percent": {"Co": 53.0, "Fe": 27.0, "Hf": 14.0, "Si": 6.0}, "how_its_cells_were_made": "The learned potential PET-OMat-S 1.0 cooled 4 melts of about 100 atoms (starting temperature 2000 to 2400 K) at 22 to 27 K/ps, with its pressure corrected to DFT's, to 45% of their starting temperature, and then to 300 K in a few ps. VASP, in r²SCAN at one k-point, with collinear spin from a ferromagnetic start, then relaxed each glass's atoms and volume at 0 K. So fast a quench leaves more disorder than a real glass has, and the composition may really crystallise or unmix.", "cell": "Number 2 of 4. One cell's values scatter about the glass's.", "atoms_in_the_cell": {"Co": 54, "Fe": 27, "Hf": 14, "Si": 6}, "structure": {"method": "A learned potential's quench, relaxed in r²SCAN by VASP.", "cubic_cell_side_angstrom": 10.841, "positions_angstrom": {"Co": [[6.59, 6.5, 1.26], [2.79, 10.2, 6.77], [5.64, 7.99, 4.89], [1.36, 2.29, 4.15], [3.68, 10.78, 10.54], [5.26, 2.18, 3.48], [3.21, 2.39, 10.01], [3.02, 3.57, 5.73], [6.59, 0.85, 7.17], [4.62, 0.12, 2.61], [3.88, 4.25, 8.29], [0.02, 7.09, 8.25], [7.85, 8.06, 3.08], [3.34, 1.23, 4.76], [4.61, 9.45, 8.8], [9.34, 4.71, 5.55], [1.72, 5.65, 9.44], [1.38, 7.61, 4.48], [8.26, 1.27, 8.98], [4.8, 4.55, 3.94], [9.97, 5.59, 9.97], [7.36, 9.56, 5.85], [10.52, 7.35, 2.7], [10.67, 4.58, 7.94], [4.71, 2.0, 1.01], [0.49, 3.03, 1.78], [3.36, 9.12, 1.44], [7.32, 4.94, 10.29], [9.78, 8.9, 1.11], [3.6, 7.94, 6.55], [2.76, 7.03, 0.07], [9.82, 3.07, 3.95], [1.84, 3.21, 8.15], [4.89, 8.2, 10.75], [3.19, 3.23, 3.09], [8.19, 0.11, 0.22], [1.28, 10.63, 4.88], [8.56, 10.4, 2.53], [0.9, 9.49, 2.65], [6.66, 2.95, 8.44], [6.79, 1.28, 1.99], [9.17, 4.09, 0.93], [7.43, 8.66, 0.72], [9.02, 1.93, 2.01], [1.75, 1.5, 6.56], [1.37, 9.6, 0.37], [5.39, 0.36, 5.09], [6.19, 7.53, 7.25], [8.95, 3.58, 9.21], [5.4, 8.33, 2.38], [6.24, 6.19, 3.55], [0.31, 10.49, 7.3], [4.86, 5.7, 10.54], [9.84, 1.93, 10.59]], "Fe": [[10.59, 0.75, 3.32], [9.01, 7.87, 9.68], [6.65, 7.13, 9.66], [4.15, 6.82, 8.61], [0.49, 3.55, 6.01], [10.4, 1.35, 5.61], [7.23, 3.46, 3.49], [10.43, 2.01, 8.03], [8.9, 0.13, 7.05], [5.79, 10.24, 0.74], [4.69, 5.73, 6.23], [0.39, 7.51, 10.73], [4.25, 6.33, 1.96], [6.97, 5.22, 5.58], [0.31, 5.47, 1.24], [2.01, 7.27, 2.23], [5.83, 4.16, 1.62], [1.06, 8.5, 6.5], [10.07, 10.05, 9.49], [9.29, 8.5, 7.24], [0.57, 3.61, 10.18], [8.86, 6.7, 0.9], [7.38, 2.61, 0.17], [8.5, 2.87, 6.82], [3.55, 6.53, 4.3], [5.98, 5.14, 8.17], [5.86, 1.08, 9.89]], "Hf": [[3.39, 9.31, 4.17], [1.36, 0.86, 9.59], [2.87, 4.26, 0.79], [4.06, 1.34, 7.82], [7.9, 1.14, 4.62], [2.32, 0.96, 1.96], [2.14, 8.68, 8.92], [1.22, 4.99, 3.77], [9.82, 9.32, 4.67], [2.04, 5.8, 6.85], [8.44, 5.9, 7.77], [8.85, 5.56, 3.23], [5.65, 3.05, 5.99], [7.19, 9.68, 8.78]], "Si": [[10.43, 6.7, 5.75], [5.24, 3.52, 10.1], [5.18, 9.64, 6.63], [6.51, 9.96, 3.49], [10.55, 0.22, 1.03], [7.95, 7.35, 5.39]]}}, "density": {"method": "The volume that VASP's r²SCAN gave after the learned potential's quench.", "known_error": "Against 31 measured amorphous metals it was 3% high on average, and its root-mean-square error in a change was 9%.", "g_per_cm3": 9.59}}